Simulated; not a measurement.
{"formula": "ZnMnO2", "space_group": "Pna2_1", "property": "band gap and magnetic moments under pressure", "method": {"name": "r²SCAN+U (U = 1.7 eV on Mn), from cells of slightly less and more volume with the shape and atoms relaxed, at 0 K", "program": "dft", "known_error": "In our tests of r²SCAN on nine mostly stiff crystals without moments, the gap's dE/d ln V was on average 1.0 eV from the measured one and its dE/dP 7 meV per GPa, though a soft crystal's error per GPa can be many times that, and those tests say nothing of a magnet's slopes."}, "notes": ["The remaining notes are on the crystal's structure and ground state.", "In our tests on oxides of divalent Mn or Ni, the gap in r²SCAN with a U was mostly too narrow, by up to 1.8 eV.", "r²SCAN+U can choose the wrong magnetic order, or give one to a crystal that really has none."], "caution": "Some of these results are doubtful; see the notes after them.", "values": {"gap_slope_with_pressure_meV_per_GPa": 3.0, "gap_slope_with_log_volume_eV": -0.4, "least_direct_gap_slope_with_log_volume_eV": -0.58, "log_moment_slope_with_log_volume": 0.14, "hydrostatic_bulk_modulus_GPa": 134}, "structure": {"cell": {"a": 5.697, "b": 6.635, "c": 5.319}, "sites": [["Zn", "4a", 0.0792, 0.1253, 0], ["Mn", "4a", 0.0839, 0.6244, 0.0004], ["O", "4a", 0.0765, 0.1184, 0.6285], ["O", "4a", 0.0907, 0.6318, 0.613]], "relaxed_in": "r²SCAN+U (U = 1.7 eV on Mn)", "starting_structure": "a calculated one from the Alexandria database"}, "ground_state": {"method": "r²SCAN+U", "program": "dft", "energy_above_hull_meV_per_atom": 9, "band_gap_eV": 1.21, "magnetic_order": "antiferromagnetic"}, "notes_on_the_results": {"notes": ["With 2% less and more volume (steps of 0.02 in ln V), and the shape and atoms relaxed, in the same magnetic order, the pressure changes by +2.79 and −2.57 GPa, which is a bulk modulus of 134 GPa. Each 1% of volume changes a by 0.38%, b by 0.31% and c by 0.31%.", "The r²SCAN+U gap changes by +8 meV when squeezed and by −8 meV when stretched, so dE/d ln V is −0.40 eV and dE/dP is 3.0 meV per GPa.", "The least direct gap changes by +11 meV when squeezed and by −12 meV when stretched, so its dE/d ln V is −0.58 eV and its dE/dP is 4.3 meV per GPa.", "The integral of the spin density's size, which is 1.19 μB per atom, changes by −0.28% when squeezed and by +0.27% when stretched, so d ln m/d ln V is 0.14.", "A slope of under 1 eV in the volume is within the method's error, so even its sign is unsure."]}, "run_times": {"this_property": ["r²SCAN+U relaxation in a fixed cell, 6 runs (16 atoms, 200 k-points, spin-polarised): from 31 s (1 step) to 58 s (4 steps) on 16 vCPUs (AMD EPYC), summing to 4.8 min.", "r²SCAN+U single point with band energies, 3 runs (16 atoms, 200 k-points, bands at 54 k-points, spin-polarised): 24 to 34 s each on 16 vCPUs (AMD EPYC), summing to 86 s.", "Together these used 1.7 vCPU-hours."]}}